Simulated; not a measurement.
{"formula": "B6O", "space_group": "Cmcm", "property": "electric field gradients and quadrupole couplings", "method": {"name": "r²SCAN", "program": "dft", "known_error": "In our tests on 74 crystals, 83 quadrupole couplings of various elements lay typically 10% from the measured ones, and within 25% four times in five, though small ones can be far off."}, "notes": ["The gradients are for atoms at rest. Vzz is the tensor's principal value of largest size. A coupling is the size of eQVzz/h, for the isotope's tabulated quadrupole moment Q (Stone, IAEA, INDC(NDS)-0833, 2021). A site's number counts its element's sites in the structure's order.", "The remaining notes are on the crystal's structure and ground state.", "The gap in r²SCAN is typically 20 to 30% too narrow, by our tests."], "values": {"sites": {"B1": {"Vzz_1e21_V_per_m2": -1.22, "asymmetry": 0.1, "Vzz_axis": "towards a neighbouring B", "isotope": "11B", "quadrupole_coupling_size_MHz": 1.2, "highest_NQR_line_MHz": 0.6}, "B2": {"Vzz_1e21_V_per_m2": 1.21, "asymmetry": 0.16, "Vzz_axis": "towards a neighbouring O", "isotope": "11B", "quadrupole_coupling_size_MHz": 1.19, "highest_NQR_line_MHz": 0.598}, "B3": {"Vzz_1e21_V_per_m2": -1.25, "asymmetry": 0.12, "Vzz_axis": "towards a neighbouring B", "isotope": "11B", "quadrupole_coupling_size_MHz": 1.22, "highest_NQR_line_MHz": 0.613}, "B4": {"Vzz_1e21_V_per_m2": -1.11, "asymmetry": 0.2, "Vzz_axis": "towards a neighbouring B", "isotope": "11B", "quadrupole_coupling_size_MHz": 1.09, "highest_NQR_line_MHz": 0.549}, "B5": {"Vzz_1e21_V_per_m2": 1.23, "asymmetry": 0.09, "Vzz_axis": "towards a neighbouring O", "isotope": "11B", "quadrupole_coupling_size_MHz": 1.2, "highest_NQR_line_MHz": 0.603}, "O": {"Vzz_1e21_V_per_m2": -14.5, "asymmetry": 0.0, "isotope": "17O", "quadrupole_coupling_size_MHz": 8.96, "highest_NQR_line_MHz": 2.69}}}, "structure": {"cell": {"a": 5.372, "b": 8.749, "c": 8.704}, "sites": [["B", "8f", 0, 0.0494, 0.0834], ["B", "8f", 0, 0.2559, 0.0876], ["B", "8g", 0.1653, 0.3242, 0.25], ["B", "8g", 0.1658, 0.9875, 0.25], ["B", "16h", 0.2373, 0.3454, 0.6492], ["O", "8f", 0, 0.3403, 0.561]], "relaxed_in": "r²SCAN", "starting_structure": "a calculated one from the Open Quantum Materials Database"}, "ground_state": {"method": "r²SCAN", "program": "dft", "energy_above_hull_meV_per_atom": 0, "magnetic_order": "none"}, "notes_on_the_results": {"notes": ["By Löwdin's projections, B1's p orbital along the axis of Vzz holds 0.94 electrons, and the two across it 0.73 each on average; B3's p orbital along the axis of Vzz holds 0.94 electrons, and the two across it 0.73 each on average; B5's p orbital along the axis of Vzz holds 0.60 electrons, and the two across it 0.80 each on average. These counts move charge from anions to cations, so they compare only between sites with like neighbours, and to about 0.03 electron. In our tests such counts followed large changes of a gradient, but not always those of about 10%."]}, "run_times": {"this_property": ["r²SCAN single point with electric field gradients (28 atoms, 180 k-points): 4 s on 16 vCPUs (AMD EPYC).", "r²SCAN single point (28 atoms, 180 k-points): 5 s on 16 vCPUs (AMD EPYC).", "Together these used 2.4 vCPU-minutes."]}}